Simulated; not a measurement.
{"fragment": "SiC(CH3)(NCH3)2", "formula": "SiC4H9N2", "face": "Ru(10-11)", "about": "Part of a network of reactions for the thermal atomic layer deposition of Ru on itself. The slab was cut from the crystal at rev-vdW-DF2's lattice (a = 2.711, c = 4.276 Å), and is 6.5 Å thick, with its lowest 50% of atoms held. In rev-vdW-DF2 its surface energy is 10% above that of the lowest face that was tried, (0001). In rev-vdW-DF2's tests of this slab with Cl, CO and an adatom, a finer k-mesh than the energies' moved an energy of adsorption by up to 0.02 eV (1.0%), a wider cell (where the site was the same) by 0.008 eV (0.4%), and more held layers by 0.09 eV (4.8%), where the percentages are of those energies' mean size.", "method": "Plane-wave PAW DFT. rev-vdW-DF2 made the structures and vibrations, from starts that learned potentials proposed, and r²SCAN+rVV10, optB88-vdW and RPBE are single points on those structures. optB88-vdW is close kin to rev-vdW-DF2, so their agreement shows little, and RPBE has no dispersion, so it binds large fragments too weakly. A star marks what is adsorbed. Each fragment is alone in its cell on a clean face, where a film that grows is crowded and rough. Energies are electronic, with no zero-point energy unless they say so. The slab is Ru56, with its lowest 28 atoms held, in a cell of 0.93 nm² by 25 Å, with a dipole correction. Its k-mesh is 2×2 shifted for structures and 3×3 for energies, which are extrapolated from a Gaussian smearing of 0.2 eV. Each energy had a search for lower electronic states. rev-vdW-DF2's also tested for a magnet, and the other methods have spin only where it found one. Free molecules and solids were relaxed in rev-vdW-DF2 too, in cells and meshes of their own, and each method has one cutoff for them and the slab. Atoms count as bonded within 1.22 times the sum of their covalent radii plus 0.1 Å, and hollows of different stacking aren't told apart. Wavenumbers are with the slab held still, so by the reduced mass the stretch of a bond to one of its atoms is too low, by up to about half where that atom is much the lighter.", "search": "The learned potential PET-MAD relaxed 112 starts, which were made by docking it at random sites. It then tried 96 changes to the lowest. Another learned potential relaxed 144 more starts. DFT relaxed 3 of the proposed structures.", "known_errors": ["Against 9 binding energies of H, O and small molecules on Ru, Rh and Ir, derived from measurements, the mean absolute error was 0.33 eV (29% of the mean size) in rev-vdW-DF2, 0.49 (43%) in r²SCAN+rVV10, 0.33 (29%) in optB88-vdW and 0.29 (25%) in RPBE. In rev-vdW-DF2, all of them were too strong. RPBE's error is mostly that of NH₃ and two alkanes, which it binds too weakly or not at all. In rev-vdW-DF2, 7 differences between them of over 0.2 eV (0.61 on average) were 25% off, and 100% had the right sign. So rev-vdW-DF2 missed our pass mark (0.2 eV and 25%, with differences under 50% off and 85% right in sign). Trends between faces are barely tested. No measured case had a halogen, a precursor or a large ligand, or was on Mo or a compound.", "A random 75 early fragments were searched again, about three times as hard and from another seed. In rev-vdW-DF2 that found a state over 0.1 eV lower (3% of a mean formation energy) in 6 of them, by at most 0.8 eV. The larger ones among them had had about 50 to 65 starts on PET-MAD, where later ones have 112."], "first_starts_that_became_something_else_on_PET-MAD": {"SiN(C(CH3)(NCH3))(CH3)*": 43, "Me-amd* + Si*": 23, "cyclo[C(CH3)(NCH3)N(CH3)Si]*": 20, "[CH3][N]1[Si]2[N]([CH3])[C]12[CH3]*": 7, "others": 5}, "formation_energy_eV": {"reaction": "4 CH4(g) + 2 NH3(g) + SiH4(g) → SiC(CH3)(NCH3)2* + 8.5 H2(g)", "rev-vdW-DF2": 1.37, "r²SCAN+rVV10": 1.63, "optB88-vdW": 1.57, "RPBE": 4.37, "range": "3.00 eV, 134% of their mean size (0.26 eV without RPBE)", "signs": "agree"}, "in_rev-vdW-DF2": {"bonded": "N to 2 Ru (×2); Si to 4 Ru", "bonds_to_the_slab_Å": {"N5–Ru(s)": [2.07, 2.41], "Si11–Ru(s)": [2.38, 2.4, 2.48, 2.53], "N12–Ru(s)": [2.08, 2.23]}, "own_bonds_Å": {"C1–N5": 1.47, "N5–C6": 1.48, "C6–C7": 1.52, "C6–Si11": 2.04, "C6–N12": 1.49, "N12–C13": 1.47}, "bader_charge_e": -0.24, "bader_charges_e": {"C1": 0.3, "N5": -0.94, "C6": 0.13, "C7": 0.02, "Si11": 0.78, "N12": -0.95, "C13": 0.33}, "work_function_eV": {"clean": 5.2, "with_it": 3.9}, "d_band_centre_of_the_bonded_atoms_when_clean_eV": -1.38, "largest_move_of_a_slab_atom_Å": 0.15, "wavenumbers_cm-1": "107 118 135 158 235 247 250 264 283 285 300 325 376 398 442 444 459 564 579 707 824 992 1012 1047 1050 1059 1067 1095 1122 1170 1328 1343 1353 1379 1399 1421 1428 1448 1461 2701 2749 2877 2920 2926 2955 2985 3026 3049", "poses_and_their_eV_above_it_on_the_structures_mesh": [["N to 2 Ru (×2); Si to 4 Ru", 0.0], ["N to 2 Ru (×2); Si to 4 Ru", 0.23], ["N to 2 Ru (×2); Si to 3 Ru", 0.45]], "structure_Å": "C1 0.00 0.00 2.42; H2 0.01 -0.94 1.83; H3 -1.05 0.22 2.68; H4 0.58 -0.22 3.33; N5 0.60 1.10 1.66; C6 0.38 2.39 2.34; C7 0.54 2.35 3.85; H8 0.31 3.32 4.29; H9 1.56 2.06 4.14; H10 -0.16 1.63 4.29; Si11 -1.36 2.82 1.38; N12 1.12 3.48 1.65; C13 1.59 4.54 2.55; H14 2.31 4.15 3.28; H15 2.15 5.33 1.99; H16 0.76 5.05 3.05; Ru(s) -0.05 1.43 -0.28; Ru(s) 2.18 0.18 0.08; Ru(s) 0.02 4.19 -0.15; Ru(s) -2.77 1.43 0.05; Ru(s) -2.74 4.28 0.07; Ru(s) 2.26 2.89 0.01"}, "run_times": ["a search for a fragment's poses with the learned potential PET-MAD (72 atoms): 730 s on 16 vCPUs (AMD EPYC).", "relaxations with a learned potential, and not DFT (72 atoms): 26 s on one shared H100.", "rev-vdW-DF2 relaxation of a slab, 4 runs (56 to 72 atoms): 27 to 276 s each on 16 vCPUs (AMD EPYC, Intel Xeon).", "rev-vdW-DF2 single point on a slab, with a search for lower electronic states, 3 runs (56 to 72 atoms): 19 to 537 s each on 16 vCPUs (AMD EPYC, Intel Xeon).", "r²SCAN+rVV10 single point on a slab, with a search for lower electronic states, 2 runs (56 to 72 atoms): 107 to 487 s each on 16 vCPUs (AMD EPYC, Intel Xeon).", "optB88-vdW single point on a slab, with a search for lower electronic states, 2 runs (56 to 72 atoms): 68 to 141 s each on 16 vCPUs (Intel Xeon).", "RPBE single point on a slab, with a search for lower electronic states, 2 runs (56 to 72 atoms): 29 to 36 s each on 16 vCPUs (AMD EPYC).", "rev-vdW-DF2 force constants of an adsorbate by finite differences in the DFT code, 3 runs (72 atoms): 428 to 785 s each on 16 vCPUs (AMD EPYC)."]}